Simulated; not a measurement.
{"title": "Selective deposition: MoO₂Cl₂ [dichlorodioxomolybdenum] on a layer of the inhibitor PhPO₃H₂ [phenylphosphonic acid] on bare Mo(110)", "layer": {"each_molecule_binds_by": "PhPO₃H₂ → PC₆H₆O₃* + ½ H₂", "molecules_in_the_full_cell": 3, "molecules_per_nm2": 2.0, "note": "The layer is taken as given here, whether or not it would form and last at a process's temperature."}, "notation": "A star marks what is bound to the surface, and an inhibitor's group is written as its formula in square brackets.", "series": [{"series": "Selective deposition: MoO₂Cl₂ [dichlorodioxomolybdenum] on a layer of PhPO₃H₂ [phenylphosphonic acid] on each surface", "what_changes": "the surface"}, {"series": "Selective deposition: each precursor on a layer of PhPO₃H₂ [phenylphosphonic acid] on bare Mo(110)", "what_changes": "the precursor"}, {"series": "Selective deposition: MoO₂Cl₂ [dichlorodioxomolybdenum] on a layer of each inhibitor on bare Mo(110)", "what_changes": "the inhibitor"}], "method": {"slab": "The slab was cut from the bulk crystal, with 4 atomic layers. The lowest 2 are held at the bulk's places. Its pattern was then repeated in a wider cell. Learned potentials proposed the layer's packing. For this record DFT relaxed all but the 44 held atoms of the slab's 136 (Mo₈₈P₃C₁₈H₁₈O₉), in a periodic cell of 12.96 by 13.34 Å at 117° (1.54 nm²) that is 25 Å high. Those atoms and that height are the full layer's.", "dft": "Plane-wave PAW DFT, with a cutoff of 540 eV (around which the plane waves fade out), a 2×2 mesh of k-points shifted from Γ by 0.5 and 0.5 of a step, Gaussian smearing of 0.2 eV and a dipole correction. Each gas is one molecule in a box, at the same cutoff. Structures were converged on r²SCAN+rVV10's own forces, to 0.05 eV/Å, or at worst 0.1, unless a doubt says otherwise, by our optimiser, in which a learned potential only chooses the next point. Each energy is then a single point with a search for lower electronic states, magnetic ones included. The values in optB88-vdW and rev-vdW-DF2 are such single points on r²SCAN+rVV10's structures, and not those methods' own minima or saddles.", "search": "The structures were proposed by the potential PET-MAD (PET-MAD-S 1.6, learned from r²SCAN without spin), with D3(BJ) added. For binding, the whole precursor was dropped on the layer from up to 32 starts, and the lowest were briefly annealed with the layer. A reaction's own start counts as bound too, unless the potential's way in to it has a hump that would hinder it. A lower start behind such a hump is noted, or listed as a reaction if it binds by over 1.8 eV. Each search's energies count from the lowest, in DFT, of a few forms of the layer alone, among them any lower one that it had itself made. These reactions were searched, unless a note says otherwise: the sort that is fastest on the clean face and up to two others, at the roomiest places that the layer leaves, and the likeliest of a few sorts of attack on the inhibitor. For each, the precursor was lowered into the layer from up to 32 starts, held with its bonds half made, and annealed. The lowest structures were climbed to saddles, or scanned along those bonds. Where the top was low, the precursor was also drawn back out by stages, to look for a higher point on its way in. DFT then converged the best path's top and its products, but didn't follow the path between them. A saddle has a negative curvature in DFT along the reacting bonds, and may have soft unstable motions besides. Where none was reached, the top is a structure that springs held, without the springs' energy, which can lie above or below the true saddle. Where the way in has a top too, the values are for the one whose free energy at 500 K is estimated to be higher, and each rate takes whichever is higher by its own method and temperature. A second learned potential also annealed some of the best structures, and its structure is used where DFT found that clearly lower. A lower pose or path, or another reaction altogether, may exist.", "states": "All of these are r²SCAN+rVV10's, unless a key names another method. An atom's number is its place in the cell, and a bonded neighbour is any atom within about 1.3 times the sum of the covalent radii, which at a saddle can be a mere contact. Energies count from the surface before the step, with any arriving gas far away. Atoms' moments are Hirshfeld's. The dipole is the whole cell's, and is positive where its positive end is on top. The room above a site is the mean distance to the inhibitors' nearest heavy atom from points 1.5, 3 and 4.5 Å above it, each counted up to 6 Å. Positions are those of the precursor and the atoms that hold it, with the vacuum along +z.", "rates": "Rates are by transition-state theory, from each named method's energies on r²SCAN+rVV10's structures, with a value for each temperature. The spread is the range of the methods' logarithms. rev-vdW-DF2 and optB88-vdW are close kin, so their agreement shows little. Gases are ideal, with their translation, rigid rotation, symmetry number and spin. Vibrations from the clean face are r²SCAN+rVV10's harmonic ones for the same sort of state without the inhibitor, so they leave out any entropy that crowding takes. Estimated vibrations come from a rule of ours, which turns a gas's rigid motions into soft vibrations and is fitted to calculated ones, so their prefactors are only typical ones. On 919 calculated states, most of them outside that fit, it misses the free energy's thermal part by 12% on average (about 13-fold in a rate at 280 °C), and by far more with bulky ligands, so it's shifted to match a like calculated state where there is one. Every site is taken to cover 0.2 nm², to match the calculated one, to ignore its neighbours and to trap each molecule that strikes it while it's empty. Desorption follows from that by detailed balance. “At once” marks a constant over kT/h, about 10¹³ s⁻¹, where this theory fails and no spread is given. A reaction's rate is how fast an unreacted site is converted for good, if that were its only reaction. A product can fall back until its by-product leaves, or until a further step uses it up, which is assumed to take a second. Only the time that a site spends unreacted is counted, so a rate can exceed that step's. The rate includes the wait for a molecule, so it can't exceed the collisions, and methods that all reach that limit may still differ on the barrier. Tunnelling, other conformers and a weakly bound molecule's free gliding are left out, so the spread isn't the whole error. These are single steps on an ideal face, and not rates of growth."}, "known_errors": ["This method's transition states missed our check against measurements: r²SCAN+rVV10 put 18 of 19, mostly of small molecules on silicon and metals, lower against the gas than experiments do, and was off by 0.38 eV on average (76% of their mean size, or 3.7 decades in a rate at 250 °C), and rev-vdW-DF2 by 0.30 eV (59%). A second check judged r²SCAN+rVV10's mean errors by pass marks that we fixed beforehand. Its measurements are mostly of small molecules, and its desorptions mostly of weakly bound ones, near 200 K. The 55 free-energy barriers to desorption from metals were 22% off, mostly too high, which passes, but is no better than guessing one value for all (rev-vdW-DF2 was 30% off, mostly too low, and misses). Without Au and Ag r²SCAN+rVV10's error is 32%, which would miss. The 31 on bare oxides and graphite were 18% off, which passes (rev-vdW-DF2 was 29% off, and misses). The 20 prefactors of desorption were 1.5 decades off, mostly too high, which only just passes, but is no better than guessing one value for all. The 16 free-energy barriers to a first reaction on metals were 26% off, mostly too low, which misses (rev-vdW-DF2 was 26% off, mostly too low, and misses). The 14 free-energy barriers to a layer's decomposition on metals were 51% off, mostly too high, which misses, and is no better than guessing one value for all (rev-vdW-DF2 was 50% off, and misses). The worst was four times too high, in a perfect layer that left its fragments no free site, and 3 more layers gave no value. The 10 chances that a precursor reacts at a collision were 4.2 decades off, too high in 8, which misses, and is no better than guessing one value for all (rev-vdW-DF2 was 4.0 decades off, too high in 8, and misses). About half of those references are our estimates from the dose that saturates a face, whereas the calculation is for its best site. The 12 chances that H₂ or CH₄ reacts at a collision with a metal were 1.6 decades off, too high in 12, which passes (rev-vdW-DF2 was 1.0 decades off, too high in 10, and passes). The 43 full layers' densities were 27% off, which misses. On metals the outcome was right for 42 of 43 molecules that react on heating, and 18 of 27 that leave whole, which misses. Another 5 of its slowest cases hadn't ended. No rate was checked for a precursor of Mo, Ru or Hf, on a native oxide, or for any precursor on a layer.", "The layer is one packing in a small periodic cell, on an ideal slab, and a missing molecule repeats in every cell. A real layer has a range of gaps, and boundaries and dirt, and can spread aside to make room. A co-reactant can also change it, as by hydrolysing a silane's remaining ligands. So these numbers don't say whether a real film grows. No barrier in a layer has been checked against a measurement.", "Forty cases on layers were searched again, from another seed and with twice the effort. In r²SCAN+rVV10, 76 bound states moved by 0.06 eV on average (5% of the binding), and three were lower by 0.2 to 0.9 eV. 126 reactions' tops moved by 0.15 eV (13% of their mean distance from the gas's level): 12 were lower by 0.2 to 1.3 eV, and 14 higher by 0.2 to 1.0. So the fastest rate at 250 °C moved over a hundredfold on 17 of 75 faces. Both searches share their potentials and their rules for sites, and can miss the same path.", "Outside the rates, energies are electronic ones, extrapolated to no smearing, with no zero-point, thermal or entropy terms and no spin–orbit coupling. They hold for this slab and coverage, and the slab's size wasn't varied for this case.", "These are calculated steps on ideal slabs, and no forecast of whether or where a film grows, even where the methods agree. A rule that we built on such steps called 22 of 50 published cases of selective deposition rightly (44%), where always saying “no selectivity” gets 25."], "on_the_full_layer": {"the_layer_alone": {"room_above_the_roomiest_site_Å": 2.5, "work_function_eV": 3.42, "dipole_e_Å": 1.2}, "binding": {"value": {"quantity": "adsorption energy of the whole precursor, which is negative where it binds", "eV": {"r²SCAN+rVV10": -2.62, "optB88-vdW": -2.31, "rev-vdW-DF2": -2.06}, "agreement": "The slab's 3 methods with dispersion agree on the sign, and span 0.56 eV, or 21% of r²SCAN+rVV10's value."}, "held_by": "bonding of its O to the face's Mo, bonding of its Mo to an inhibitor's O, hydrogen bonding of its Cl to an inhibitor's H and hydrogen bonding of its O to an inhibitor's H", "shortest_distances_Å": {"its Mo to an inhibitor's O": 2.17, "its O to the face's Mo": 2.04}, "height_of_its_Mo_above_the_undisturbed_layer's_highest_heavy_atom_Å": -0.8, "bader_charge_of_the_bound_molecule_e": -0.84}, "reactions": [{"sort": "scission of its Mo–Cl bond", "equation": "MoO₂Cl₂ → MoO₂Cl* + Cl*, where the product has changes beyond this equation (1 O–H bond formed with the surface's H)", "outcome": "DFT converged a saddle. On the way in between the inhibitors, the potential found no hump that lay above both its own top of the reaction and a level 1.1 eV under the gas.", "doubts": ["Some of these results are doubtful; see the notes after them."], "values": [{"quantity": "energy of the saddle, from the layer and the gas apart", "eV": {"r²SCAN+rVV10": -1.7, "optB88-vdW": -1.21, "rev-vdW-DF2": -1.23}, "agreement": "The slab's 3 methods with dispersion agree on the sign, and span 0.49 eV, or 29% of r²SCAN+rVV10's value."}, {"quantity": "barrier, from the bound precursor to the saddle", "eV": {"r²SCAN+rVV10": 0.92, "optB88-vdW": 1.1, "rev-vdW-DF2": 0.83}, "agreement": "The slab's 3 methods with dispersion span 0.27 eV, or 29% of r²SCAN+rVV10's value."}, {"quantity": "reaction energy with all the products on the surface, from the layer and the gas apart", "eV": {"r²SCAN+rVV10": -2.07, "optB88-vdW": -1.57, "rev-vdW-DF2": -1.59}, "agreement": "The slab's 3 methods with dispersion agree on the sign, and span 0.50 eV, or 24% of r²SCAN+rVV10's value."}], "states": [{"state": "the reaction's top", "energy_eV": -1.7, "lengths_Å": {"Mo137–Cl140": 2.99, "Mo137–Mo82": 2.76, "Cl140–Mo86": 2.55}, "height_of_its_Mo_above_the_undisturbed_layer's_highest_heavy_atom_Å": -2.0, "other_changes_among_the_surface's_own_bonds": "O92–H99 parted", "bonded_neighbours_Å": {"Mo82": "O91 2.19, 11 Mo at 2.61 to 3.20", "Mo86": "O139 2.06, Cl140 2.55, 11 Mo at 2.61 to 3.23", "Mo137": "O138 2.01, O123 2.02, O139 2.06, O91 2.10, Cl141 2.44, Cl140 2.99, Mo87 2.65, Mo82 2.76, Mo86 2.85", "Cl140": "Mo81 2.42, Mo85 2.49, Mo86 2.55, Mo137 2.99"}, "bader_charges_e": {"Mo82": 0.26, "Mo86": 0.42, "Mo137": 1.67, "Cl140": -0.61}, "moments_muB": {"cell": 0.41, "Mo82": -0.06, "Mo86": -0.05, "Mo137": 0.53, "Cl140": 0.0}, "work_function_eV": 4.68, "dipole_e_Å": 0.13}, {"state": "the products on the surface", "energy_eV": -2.07, "lengths_Å": {"Mo137–Cl140": 3.72, "Mo137–Mo82": 2.6, "Cl140–Mo86": 3.36}, "height_of_its_Mo_above_the_undisturbed_layer's_highest_heavy_atom_Å": -2.1, "other_changes_among_the_surface's_own_bonds": "O92–H99 parted", "bonded_neighbours_Å": {"Mo82": "O91 2.29, 11 Mo at 2.60 to 3.15", "Mo86": "O139 2.02, 11 Mo at 2.60 to 3.15", "Mo137": "O138 1.99, O123 2.02, O139 2.09, O91 2.12, Cl141 2.42, Mo82 2.60, Mo87 2.67, Mo86 2.90", "Cl140": "Mo81 2.39, Mo80 2.42, Mo85 2.51"}, "bader_charges_e": {"Mo82": 0.23, "Mo86": 0.34, "Mo137": 1.61, "Cl140": -0.58}, "work_function_eV": 4.6, "dipole_e_Å": 0.2}], "positions_Å": {"the reaction's top": "Mo68 -8.81 11.41 12.85; Mo81 -3.20 12.33 12.67; Mo82 -3.87 9.66 12.66; Mo85 -5.88 14.66 12.77; Mo86 -6.04 11.89 12.62; Mo87 -6.48 9.12 12.80; H99 -3.81 10.05 16.85; Mo137 -5.36 10.30 14.89; O138 -4.29 9.39 16.33; O139 -7.13 10.76 13.94; Cl140 -4.69 13.17 14.37; Cl141 -6.39 11.46 16.77"}, "notes_on_the_results": {"doubts": ["Its saddle wasn't followed down to the reactants and the products.", "Bonds that the equation doesn't show have changed in the reaction's top (H99–O138 formed), and its energy includes that.", "Bonds that the equation doesn't show have changed in the products on the surface (H99–O138 formed), and its energy includes that."]}}], "not_searched": ["No further reaction was searched, since in the learned potential the precursor reacts freely with the face itself."], "rates": {"celsius": [250, 400, 550], "gas_pressure_Pa": 10, "log10_collisions_with_a_site_per_second": [4.2, 4.2, 4.1], "the_whole_molecule": {"vibrations": "estimated", "entropy_of_adsorption_J_per_mol_K_at_400_C_and_1_bar": -196, "desorption": {"log10_prefactor_per_second_at_400_C": 18.2, "arrhenius_activation_energy_eV_at_400_C": {"r²SCAN+rVV10": 2.5, "rev-vdW-DF2": 1.95, "optB88-vdW": 2.19}, "log10_rate_constant_per_second": {"r²SCAN+rVV10": [-6.0, -0.6, 2.8], "rev-vdW-DF2": [-0.6, 3.6, 6.2], "optB88-vdW": [-3.0, 1.7, 4.7], "spread": [5.4, 4.2, 3.4]}}, "log10_share_of_sites_taken_if_it_did_not_react": {"r²SCAN+rVV10": [0.0, 0.0, 0.0], "rev-vdW-DF2": [0.0, -0.1, -2.1], "optB88-vdW": [0.0, 0.0, -0.7], "spread": [0.0, 0.1, 2.1]}}, "reactions": [{"equation": "MoO₂Cl₂ → MoO₂Cl* + Cl*, where the product has changes beyond this equation (1 O–H bond formed with the surface's H)", "note": "By r²SCAN+rVV10 at 250 °C its product mostly falls back, so its rate rests on the assumed further step, and would be higher if that is quicker.", "vibrations": "from the clean face and estimated", "over_its_transition_state_from_the_bound_molecule": {"log10_prefactor_per_second_at_400_C": 13.2, "arrhenius_activation_energy_eV_at_400_C": {"r²SCAN+rVV10": 0.98, "rev-vdW-DF2": 0.89, "optB88-vdW": 1.15}, "log10_rate_constant_per_second": {"r²SCAN+rVV10": [3.8, 5.9, 7.2], "rev-vdW-DF2": [4.6, 6.5, 7.8], "optB88-vdW": [2.1, 4.6, 6.2], "spread": [2.5, 1.9, 1.6]}}, "log10_reverse_rate_constant_per_second": {"r²SCAN+rVV10": [9.1, 10.0, 10.6], "rev-vdW-DF2": [9.2, 10.1, 10.7], "optB88-vdW": [9.2, 10.1, 10.7], "spread": [0.1, 0.1, 0.1]}, "log10_rate_of_first_reaching_its_product_per_site_per_second": {"r²SCAN+rVV10": [3.7, 4.2, 4.1], "rev-vdW-DF2": [4.1, 4.2, 4.1], "optB88-vdW": [2.1, 4.0, 4.1], "spread": [2.0, 0.2, 0.0]}, "log10_rate_per_site_per_second": {"r²SCAN+rVV10": [-5.3, -4.1, -3.4], "rev-vdW-DF2": [-4.5, -3.6, -5.0], "optB88-vdW": [-7.1, -5.5, -5.2], "spread": [2.6, 1.9, 1.8]}}]}}, "on_the_layer_with_one_molecule_missing": {"the_layer_alone": {"room_above_the_roomiest_site_Å": 5.3, "work_function_eV": 3.64, "dipole_e_Å": 1.03}, "binding": {"notes_on_the_results": {"doubts": ["No sound bound state of the whole precursor was found, but a pose reacted as DFT relaxed it."]}}, "reactions": [{"sort": "scission of its Mo–Cl bond", "equation": "MoO₂Cl₂ → MoO₂Cl* + Cl*", "outcome": "No barrier to the change of bonds was calculated, since in the learned potential this path's top lay over 0.4 eV under the gas, and the precursor didn't stay whole at its start.", "values": [{"quantity": "reaction energy with all the products on the surface, from the layer and the gas apart", "eV": {"r²SCAN+rVV10": -5.27, "optB88-vdW": -4.79, "rev-vdW-DF2": -4.76}, "agreement": "The slab's 3 methods with dispersion agree on the sign, and span 0.51 eV, or 10% of r²SCAN+rVV10's value."}], "states": [{"state": "the products on the surface", "energy_eV": -5.27, "lengths_Å": {"Mo121–Cl124": 2.73, "Cl124–Mo74": 2.6}, "height_of_its_Mo_above_the_undisturbed_layer's_highest_heavy_atom_Å": -2.0, "bonded_neighbours_Å": {"Mo74": "Cl124 2.60, 10 Mo at 2.63 to 3.18", "Mo121": "O122 1.72, O123 1.98, Cl125 2.46, Cl124 2.73, Mo85 2.61, Mo86 2.71, Mo88 3.09", "Cl124": "Mo74 2.60, Mo85 2.66, Mo121 2.73, Mo79 2.92"}, "bader_charges_e": {"Mo74": 0.13, "Mo121": 1.51, "Cl124": -0.66}, "work_function_eV": 4.04, "dipole_e_Å": 0.68}], "positions_Å": {"the products on the surface": "Mo68 -2.68 -0.57 12.69; Mo74 0.80 5.38 12.60; Mo79 -1.89 4.86 12.59; Mo85 0.37 2.71 12.65; Mo86 -0.02 0.07 12.60; Mo88 -2.42 2.25 12.61; Mo121 -0.41 1.54 14.85; O122 0.91 1.20 15.90; O123 -1.30 -0.10 14.20; Cl124 -0.05 4.24 14.78; Cl125 -2.73 2.30 15.13"}}, {"sort": "the reaction of a pose as DFT relaxed it", "equation": "MoO₂Cl₂ → its products* (Mo–Cl parted)", "outcome": "A pose that the learned potential had reached from the gas, with springs keeping the precursor whole, reacted as DFT relaxed it. No barrier before that pose was searched for.", "values": [{"quantity": "reaction energy with all the products on the surface, from the layer and the gas apart", "eV": {"r²SCAN+rVV10": -5.6, "optB88-vdW": -5.19, "rev-vdW-DF2": -5.11}, "agreement": "The slab's 3 methods with dispersion agree on the sign, and span 0.49 eV, or 9% of r²SCAN+rVV10's value."}], "states": [{"state": "the products on the surface", "energy_eV": -5.6, "height_of_its_Mo_above_the_undisturbed_layer's_highest_heavy_atom_Å": -2.3, "bonded_neighbours_Å": {"Mo121": "O123 1.86, O122 1.92, Mo88 2.32, Mo68 2.92, Mo86 3.12, Mo85 3.18, Cl125 2.59, Cl124 2.68"}, "bader_charges_e": {"Mo121": 1.4}, "work_function_eV": 3.88, "dipole_e_Å": 0.81}]}], "not_searched": ["No further reaction was searched, since in the learned potential the precursor reacts freely with the face itself."], "rates": {"celsius": [250, 400, 550], "gas_pressure_Pa": 10, "log10_collisions_with_a_site_per_second": [4.2, 4.2, 4.1], "reactions": [{"equation": "MoO₂Cl₂ → MoO₂Cl* + Cl*", "note": "No barrier was found on the path to its product, so its rate is an upper limit.", "vibrations": "from the clean face", "log10_chance_that_a_colliding_molecule_reacts_before_it_leaves": {"r²SCAN+rVV10": [0.0, 0.0, 0.0], "rev-vdW-DF2": [0.0, 0.0, 0.0], "optB88-vdW": [0.0, 0.0, 0.0], "spread": [0.0, 0.0, 0.0]}, "log10_rate_per_site_per_second_if_it_were_the_only_reaction": {"r²SCAN+rVV10": [4.2, 4.2, 4.1], "rev-vdW-DF2": [4.2, 4.2, 4.1], "optB88-vdW": [4.2, 4.2, 4.1], "spread": [0.0, 0.0, 0.0]}}, {"equation": "MoO₂Cl₂ → its products* (Mo–Cl parted)", "note": "No barrier was found on the path to its product, so its rate is an upper limit.", "vibrations": "estimated", "log10_chance_that_a_colliding_molecule_reacts_before_it_leaves": {"r²SCAN+rVV10": [0.0, 0.0, 0.0], "rev-vdW-DF2": [0.0, 0.0, 0.0], "optB88-vdW": [0.0, 0.0, 0.0], "spread": [0.0, 0.0, 0.0]}, "log10_rate_per_site_per_second_if_it_were_the_only_reaction": {"r²SCAN+rVV10": [4.2, 4.2, 4.1], "rev-vdW-DF2": [4.2, 4.2, 4.1], "optB88-vdW": [4.2, 4.2, 4.1], "spread": [0.0, 0.0, 0.0]}}]}}, "run_times": ["annealing of the layer with the learned potential PET-MAD and D3(BJ), 2 runs (120 to 136 atoms): 315 to 406 s each on 16 vCPUs (AMD EPYC, Intel Xeon).", "search for the precursor's poses on the layer with the learned potential PET-MAD and D3(BJ), 2 runs (125 to 141 atoms): 548 to 737 s each on 16 vCPUs (AMD EPYC, Intel Xeon).", "search for the precursor's reaction in the layer with the learned potential PET-MAD and D3(BJ), 2 runs (125 to 141 atoms): 1,956 to 2,976 s each on 16 vCPUs (AMD EPYC).", "r²SCAN+rVV10 relaxation of a molecule in the DFT code, with the learned potential PET-MAD choosing the steps (5 atoms): 22 s on 8 vCPUs (AMD EPYC).", "r²SCAN+rVV10 single point of a molecule in the DFT code, with a search for lower electronic states (5 atoms): 33 s on 8 vCPUs (AMD EPYC).", "r²SCAN+rVV10 relaxation, with the learned potential PET-MAD choosing the steps, 8 runs (120 to 141 atoms): 125 to 939 s each on 16 vCPUs (AMD EPYC, Intel Xeon).", "anneals by molecular dynamics, and relaxations with a learned potential, and not DFT, 3 runs (141 atoms): 143 to 199 s each on one shared H100.", "r²SCAN+rVV10 single point, with a search for lower electronic states, 7 runs (120 to 141 atoms): 1,603 to 4,302 s each on 16 vCPUs (Intel Xeon).", "r²SCAN+rVV10 relaxation, with the learned potential PET-MAD choosing the steps (141 atoms): 1,616 s on 32 vCPUs (Intel Xeon).", "r²SCAN+rVV10 single point, with a search for lower electronic states (141 atoms): 1,185 s on 32 vCPUs (Intel Xeon).", "r²SCAN+rVV10 search for a saddle in the DFT code, with the learned potential PET-MAD choosing the steps (141 atoms): 1,711 s on 16 vCPUs (Intel Xeon).", "rev-vdW-DF2 single point, with a search for lower electronic states, 5 runs (120 to 141 atoms): 636 to 1,571 s each on 16 vCPUs (AMD EPYC, Intel Xeon).", "optB88-vdW single point, with a search for lower electronic states, 5 runs (120 to 141 atoms): 434 to 1,638 s each on 16 vCPUs (AMD EPYC, Intel Xeon).", "rev-vdW-DF2 single point of a molecule in the DFT code, with a search for lower electronic states (5 atoms): 16 s on 8 vCPUs (AMD EPYC).", "optB88-vdW single point of a molecule in the DFT code, with a search for lower electronic states (5 atoms): 15 s on 8 vCPUs (AMD EPYC).", "rev-vdW-DF2 single point, with a search for lower electronic states, 2 runs (141 atoms): 289 to 829 s each on 32 vCPUs (AMD EPYC, Intel Xeon).", "optB88-vdW single point, with a search for lower electronic states, 2 runs (141 atoms): 605 to 918 s each on 32 vCPUs (Intel Xeon)."]}